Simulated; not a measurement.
{"material": "amorphous Ge₂₆Te₃₉Se₃₅", "nominal_atomic_percent": {"Ge": 26.0, "Se": 35.0, "Te": 39.0}, "how_its_cells_were_made": "A learned potential (a NEP) cooled 6 melts of about 100 atoms (starting temperature 1200 K) at 0.7 K/ps, under 0.3 GPa, and another, PET-MAD, annealed them. VASP, in r²SCAN+rVV10 without spin, then relaxed each glass's atoms and volume at 0 K. The melts were cooled under a load, which was chosen to bring six trial glasses near their measured densities. So fast a quench leaves more disorder than a real glass has, and the composition may really crystallise or unmix.", "cell": "Number 5 of 6. One cell's values scatter about the glass's.", "atoms_in_the_cell": {"Ge": 26, "Se": 35, "Te": 39}, "structure": {"method": "A learned potential's quench, last relaxed in r²SCAN+rVV10 by our DFT code.", "cubic_cell_side_angstrom": 14.748, "positions_angstrom": {"Ge": [[5.87, 7.77, 11.98], [11.94, 0.77, 14.3], [9.44, 6.88, 9.94], [1.74, 11.89, 0.4], [14.28, 2.85, 0.76], [2.43, 12.17, 6.48], [2.95, 1.45, 6.42], [5.08, 13.68, 8.62], [12.97, 5.38, 5.12], [12.1, 5.91, 1.59], [10.41, 0.51, 7.94], [1.61, 3.5, 9.22], [9.94, 3.68, 14.27], [2.73, 2.78, 1.13], [12.71, 4.85, 8.84], [2.55, 14.34, 2.91], [2.66, 10.69, 2.34], [5.14, 12.19, 13.28], [11.82, 7.98, 7.4], [13.15, 12.07, 13.7], [11.93, 14.06, 10.89], [8.88, 8.74, 13.37], [14.7, 7.91, 3.02], [14.54, 10.56, 7.67], [3.68, 9.84, 9.12], [10.06, 2.42, 11.27]], "Se": [[1.43, 0.32, 4.93], [10.31, 4.74, 9.13], [1.44, 2.2, 14.0], [12.34, 0.99, 9.25], [13.28, 3.67, 6.8], [9.86, 8.74, 8.48], [11.0, 6.56, 5.69], [12.71, 9.85, 6.29], [1.05, 3.35, 2.65], [3.87, 12.42, 3.46], [3.17, 3.89, 11.07], [4.19, 1.04, 2.01], [0.02, 10.48, 14.36], [10.24, 0.0, 12.44], [0.24, 6.6, 5.02], [11.83, 3.51, 12.84], [9.94, 9.64, 0.52], [1.77, 1.24, 8.48], [6.3, 14.09, 12.36], [6.88, 7.63, 14.1], [1.76, 5.07, 7.52], [2.81, 12.61, 13.1], [8.22, 3.43, 12.67], [0.71, 13.75, 1.53], [13.44, 7.08, 8.87], [12.42, 8.11, 2.41], [8.81, 0.38, 4.91], [3.13, 12.35, 9.06], [4.92, 0.11, 6.53], [3.63, 7.28, 12.61], [9.88, 5.81, 0.75], [14.01, 10.26, 9.99], [12.29, 4.13, 3.21], [8.51, 10.57, 11.84], [0.05, 12.74, 6.89]], "Te": [[4.48, 4.6, 0.39], [10.85, 13.93, 3.59], [5.33, 2.9, 10.2], [6.79, 6.64, 9.74], [5.38, 9.42, 4.89], [4.94, 7.03, 6.18], [7.45, 12.67, 8.06], [14.23, 3.77, 10.7], [11.71, 13.07, 0.84], [7.37, 12.46, 4.16], [11.12, 11.82, 9.76], [2.02, 9.35, 6.98], [12.71, 0.87, 4.79], [10.45, 2.22, 5.85], [7.6, 6.2, 6.34], [6.23, 2.63, 4.75], [1.51, 9.52, 10.97], [2.5, 6.91, 10.34], [9.45, 10.59, 4.19], [8.35, 8.77, 2.5], [6.36, 10.11, 7.56], [6.78, 3.24, 0.99], [7.58, 13.46, 1.62], [0.42, 10.38, 3.65], [13.96, 5.58, 14.54], [10.39, 6.89, 12.3], [11.63, 10.4, 12.46], [1.42, 7.04, 1.05], [7.5, 4.61, 3.31], [7.55, 3.41, 7.19], [6.4, 11.2, 0.53], [8.13, 0.93, 9.09], [14.2, 13.88, 12.12], [10.04, 1.76, 1.24], [10.7, 12.83, 7.08], [3.96, 8.52, 2.13], [3.71, 3.91, 5.9], [5.93, 10.4, 11.31], [4.42, 0.37, 10.87]]}}, "density": {"method": "The volume that VASP's r²SCAN+rVV10 gave after the learned potential's quench.", "known_error": "It was about 4% under the measured density in 32 chalcogenide glasses and films.", "g_per_cm3": 4.98}, "thermal_conductivity": {"method": "Calculated by the harmonic theory of Allen and Feldman, in r²SCAN+rVV10 without spin, by our plane-wave PAW DFT code. That relaxed the cell's atoms again at its volume, to 0.003 eV/Å, and found its force constants by perturbation theory, at 300 eV and Γ. They were interpolated to 4×4×4 wavevectors. The long-ranged forces of the Born charges are left out in this cell, where the filled and empty levels at that k-point, which may be a defect's, lie within 0.5 eV, and the levels there are smeared by 0.05 eV. A mode's diffusivity sums its couplings to the others by the heat flux, and we gave that sum's delta function a Gaussian's standard deviation of 0.32 meV, which is four spacings of the lower half of the modes. The modes have Bose–Einstein statistics, and the structure is frozen at every temperature. Anharmonicity, the long free paths of sound waves, any electrons' heat and a film's interfaces are left out.", "known_error": "It usually reads low, and it failed its check on changes. For about 35 chalcogenide glasses and films at room temperature, it gave a median of about 0.75 of the measured value, and 0.6 to 1.15 for eight in ten. Most bulk selenides read about 0.7, as did Ge₂Sb₂Te₅, the best-measured film, while one laboratory's films and two Te-rich glasses mostly read high. It followed the changes among bulk Ge–Ga–Se glasses, but among like tellurides it did worse than assuming none. Other temperatures are unchecked, and many such glasses soften or crystallise below 600 K.", "cautions": ["Some of these results are doubtful; see the notes after them."], "at_300_k_w_per_m_k": 0.139, "along_x_y_and_z_at_300_k_w_per_m_k": [0.127, 0.141, 0.149], "by_temperature_w_per_m_k": {"100 K": 0.13, "150 K": 0.135, "200 K": 0.137, "250 K": 0.138, "300 K": 0.139, "400 K": 0.14, "500 K": 0.14, "600 K": 0.14}, "notes_on_the_results": {"cautions": ["In this cell, some interpolated modes away from Γ are imaginary, and are left out."]}}, "run_times": ["r²SCAN+rVV10 relaxation, perturbation theory and Allen–Feldman sums in our DFT code (100 atoms): 1,147 s on 16 vCPUs (AMD EPYC)."]}